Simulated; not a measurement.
{"material": "amorphous Y₀.₉Si₀.₁O₁.₃₃N₀.₁₅ on GaN", "family": "amorphous insulators on GaN and silicon carbide", "design": {"channel": "GaN", "host": "Y", "guest": "Si", "share": 0.1, "nitrogen": 0.1}, "what": "one cell of amorphous Y₀.₉Si₀.₁O₁.₃₃N₀.₁₅", "formula": "Y36N6O53Si4", "method": "Quenched from the melt with the learned potential PET-MAD, which also gave the vibrations, and relaxed with its cell in r²SCAN (our DFT code). The gap with vibrations is from one snapshot, so its difference from the gap at rest is noisy. A gap is at Γ. It passes over one filled level for every 20 anions, and up to as many empty ones that are spread over fewer than ten atoms. The optical permittivity is from r²SCAN in VASP.", "check_against_measurements": {"summary": "Barriers for holes were compared with 18 photoemission values from three groups, mostly of simple oxides on GaN. A change of insulator within one group's values was 0.63 eV off, against 1.03 eV for predicting no change, but among the metal oxides alone it was hardly better than predicting no change. Barriers for electrons failed the same check (1.6 eV off, no better than no change), and oxynitrides, the interface's own dipole and the other properties are unchecked.", "properties": {"barrier for holes": {"bar": "missed, with an error in a change of 0.63 eV, where 0.5 was allowed and predicting no change gives 1.03", "least_change_taken_as_resolved": "0.65 eV"}}, "failed": {"barrier for electrons": "an error in a change of 1.63 eV, against a bar of 0.50 and 1.60 for predicting no change"}}, "known_limit": "Against 12 measured cases on GaN and SiC, ten of this method's conduction edges were within about 0.8 eV, as often high as low. MgO's was about 3 eV too low, and that of an oxide of Al and Ti 1.5 eV too high. So a change in the barrier for electrons between insulators was no better than predicting none.", "caveats": ["By our own rule, a cell is partly crystallised if its cations' strongest Bragg peak is over half a perfect crystal's. Glassy ones have 0.15 to 0.4 of it, and some lie between.", "The hybrid's gaps of these glasses can miss those of real films by about 2 eV either way. Silica's is 9.9 eV against a measured 8.9 (Afanas'ev and Stesmans, 2000), and MgO's barriers on GaN are 2.3 eV for holes and 0.1 for electrons, against a measured 1.2 and 2.8 (Supardan and colleagues, 2019)."], "quench_ps": 13.8, "partly_crystallised": false, "density_g_cm3": 4.514, "optical_permittivity_zz": 3.723, "gap_ev": {"r2scan": 2.778, "hse06": 3.597, "dielectric_dependent_pbe0": 4.462, "dielectric_dependent_pbe0_with_vibrations": 4.452}, "cations": {"Si": {"anions_around": 4.0, "median_bond_angstrom": 1.646}, "Y": {"anions_around": 5.889, "median_bond_angstrom": 2.287}}, "largest_force_left_ev_angstrom": 0.045, "structure_from_learned_potential": {"lattice_angstrom": [[11.651, 0.0, 0.0], [0.0, 11.651, 0.0], [0.0, 0.0, 11.651]], "sites_fractional": [["O", 0.8114, 0.1724, 0.6164], ["Y", 0.2095, 0.2416, 0.4224], ["Y", 0.4238, 0.6726, 0.9824], ["O", 0.3746, 0.7284, 0.7909], ["O", 0.8509, 0.3185, 0.8017], ["Y", 0.1979, 0.0548, 0.8855], ["O", 0.5526, 0.5477, 0.9104], ["Y", 0.4121, 0.1805, 0.684], ["Y", 0.0025, 0.0007, 0.3152], ["O", 0.3405, 0.9135, 0.3223], ["Y", 0.4431, 0.9807, 0.4738], ["O", 0.268, 0.2388, 0.8094], ["O", 0.686, 0.8684, 0.1738], ["O", 0.2867, 0.9916, 0.7351], ["N", 0.1157, 0.1614, 0.2662], ["Y", 0.9354, 0.0044, 0.8872], ["O", 0.53, 0.0399, 0.6392], ["O", 0.7527, 0.0299, 0.8644], ["Y", 0.7719, 0.396, 0.1818], ["O", 0.4757, 0.7061, 0.1575], ["O", 0.5718, 0.0811, 0.3805], ["Y", 0.8333, 0.7362, 0.1801], ["O", 0.2965, 0.1038, 0.5282], ["O", 0.0859, 0.8825, 0.8979], ["Y", 0.0542, 0.505, 0.2965], ["O", 0.0405, 0.6091, 0.9262], ["O", 0.0536, 0.0956, 0.7615], ["N", 0.0857, 0.9066, 0.4694], ["Y", 0.7339, 0.9914, 0.6749], ["Y", 0.7244, 0.9611, 0.3431], ["Y", 0.9807, 0.2466, 0.6911], ["Y", 0.9551, 0.7429, 0.823], ["O", 0.1646, 0.4066, 0.1631], ["O", 0.8671, 0.8298, 0.9956], ["O", 0.7301, 0.5738, 0.2279], ["O", 0.2476, 0.7005, 0.0384], ["O", 0.1188, 0.3873, 0.7076], ["Y", 0.4981, 0.8729, 0.2137], ["O", 0.444, 0.2434, 0.0314], ["O", 0.5419, 0.3065, 0.7571], ["O", 0.3127, 0.0617, 0.0388], ["Y", 0.3503, 0.3463, 0.1788], ["Si", 0.1961, 0.3579, 0.8207], ["O", 0.6893, 0.336, 0.4822], ["Y", 0.9244, 0.455, 0.8984], ["Y", 0.0464, 0.2555, 0.1079], ["Y", 0.7117, 0.3193, 0.6779], ["O", 0.843, 0.109, 0.3211], ["Y", 0.1454, 0.0218, 0.6053], ["Y", 0.9202, 0.7981, 0.5098], ["O", 0.9872, 0.6486, 0.6541], ["Y", 0.425, 0.4882, 0.504], ["O", 0.1618, 0.4215, 0.4403], ["O", 0.0475, 0.1047, 0.0036], ["Y", 0.7552, 0.5066, 0.4276], ["Y", 0.8747, 0.2421, 0.4367], ["O", 0.2867, 0.4596, 0.8525], ["N", 0.8154, 0.5887, 0.7916], ["O", 0.8805, 0.4464, 0.5994], ["O", 0.3969, 0.4508, 0.3257], ["Y", 0.4611, 0.3901, 0.9051], ["Y", 0.4594, 0.9094, 0.7687], ["O", 0.0471, 0.1839, 0.5219], ["Y", 0.6374, 0.6649, 0.7981], ["N", 0.8924, 0.4017, 0.3258], ["Si", 0.4448, 0.1049, 0.0057], ["O", 0.6267, 0.8291, 0.7048], ["Y", 0.5335, 0.5506, 0.2377], ["Y", 0.6778, 0.9234, 0.9943], ["Y", 0.5352, 0.2579, 0.3778], ["Si", 0.8593, 0.5787, 0.6517], ["Y", 0.2594, 0.0509, 0.2175], ["Y", 0.0905, 0.7872, 0.0616], ["N", 0.8847, 0.8435, 0.3206], ["O", 0.463, 0.0752, 0.8716], ["O", 0.1036, 0.3564, 0.9279], ["O", 0.2958, 0.6107, 0.5939], ["Y", 0.1226, 0.5372, 0.5761], ["O", 0.4147, 0.8094, 0.5846], ["O", 0.0153, 0.6461, 0.1697], ["Y", 0.1831, 0.7952, 0.3637], ["O", 0.8978, 0.3657, 0.0563], ["N", 0.7817, 0.6487, 0.5515], ["O", 0.3854, 0.4903, 0.065], ["O", 0.5289, 0.025, 0.0843], ["Si", 0.3908, 0.6917, 0.6591], ["O", 0.0789, 0.6466, 0.4257], ["O", 0.5625, 0.8497, 0.3836], ["O", 0.4248, 0.3077, 0.5325], ["O", 0.5099, 0.6137, 0.648], ["Y", 0.618, 0.7489, 0.527], ["O", 0.1318, 0.8982, 0.2097], ["O", 0.5727, 0.5776, 0.4213], ["Y", 0.187, 0.5269, 0.0162], ["O", 0.7548, 0.8983, 0.5159], ["O", 0.9012, 0.892, 0.7166], ["O", 0.5907, 0.3612, 0.2231], ["O", 0.3608, 0.1984, 0.2959], ["O", 0.5568, 0.8037, 0.9244]]}, "structure_after_r2scan": {"lattice_angstrom": [[11.338, -0.171, -0.158], [-0.171, 11.417, 0.036], [-0.158, 0.036, 12.069]], "sites_fractional": [["O", 0.8139, 0.1755, 0.6246], ["Y", 0.2166, 0.2395, 0.412], ["Y", 0.4487, 0.664, 0.9656], ["O", 0.3709, 0.7219, 0.7806], ["O", 0.8553, 0.3246, 0.8081], ["Y", 0.193, 0.0618, 0.8772], ["O", 0.5711, 0.5429, 0.8874], ["Y", 0.3988, 0.1834, 0.6717], ["Y", 0.9871, 0.9992, 0.3001], ["O", 0.3236, 0.8925, 0.3211], ["Y", 0.4286, 0.9723, 0.4717], ["O", 0.2841, 0.2614, 0.8166], ["O", 0.6567, 0.9123, 0.1744], ["O", 0.2762, 0.0056, 0.7232], ["N", 0.1134, 0.1552, 0.265], ["Y", 0.9174, 0.9955, 0.8931], ["O", 0.5189, 0.043, 0.6454], ["O", 0.7326, 0.0376, 0.8577], ["Y", 0.7877, 0.3728, 0.1959], ["O", 0.5495, 0.698, 0.1319], ["O", 0.5719, 0.0839, 0.4127], ["Y", 0.7684, 0.7539, 0.1665], ["O", 0.2895, 0.0988, 0.5186], ["O", 0.0903, 0.8839, 0.9043], ["Y", 0.0733, 0.4897, 0.2986], ["O", 0.0492, 0.6231, 0.9565], ["O", 0.048, 0.0905, 0.7565], ["N", 0.0682, 0.9093, 0.4535], ["Y", 0.7283, 0.9888, 0.6725], ["Y", 0.707, 0.968, 0.3492], ["Y", 0.9852, 0.2538, 0.701], ["Y", 0.9876, 0.741, 0.8099], ["O", 0.1898, 0.393, 0.1674], ["O", 0.8279, 0.856, 0.0116], ["O", 0.7418, 0.5568, 0.2239], ["O", 0.2898, 0.7231, 0.0435], ["O", 0.1269, 0.4045, 0.7228], ["Y", 0.4756, 0.8466, 0.2105], ["O", 0.4848, 0.2342, 0.0255], ["O", 0.5423, 0.2976, 0.7526], ["O", 0.2766, 0.1455, 0.0508], ["Y", 0.3746, 0.3211, 0.1693], ["Si", 0.2091, 0.3807, 0.8326], ["O", 0.6952, 0.3415, 0.4905], ["Y", 0.9331, 0.4571, 0.9139], ["Y", 0.0703, 0.2473, 0.0989], ["Y", 0.7129, 0.3229, 0.6805], ["O", 0.8344, 0.1162, 0.3244], ["Y", 0.1302, 0.0252, 0.5944], ["Y", 0.9119, 0.7878, 0.4874], ["O", 0.9983, 0.6606, 0.6464], ["Y", 0.4009, 0.4905, 0.4842], ["O", 0.1927, 0.4314, 0.4373], ["O", 0.038, 0.1087, 0.9866], ["Y", 0.7615, 0.51, 0.4247], ["Y", 0.8746, 0.2403, 0.45], ["O", 0.304, 0.4831, 0.8713], ["N", 0.8391, 0.5903, 0.7929], ["O", 0.9052, 0.4483, 0.6064], ["O", 0.4049, 0.43, 0.3159], ["Y", 0.4734, 0.3804, 0.8964], ["Y", 0.4474, 0.908, 0.7623], ["O", 0.0549, 0.2022, 0.5319], ["Y", 0.6571, 0.6714, 0.7813], ["N", 0.9014, 0.3972, 0.3416], ["Si", 0.4135, 0.1094, 0.0188], ["O", 0.6152, 0.8288, 0.6909], ["Y", 0.5447, 0.5344, 0.2285], ["Y", 0.6529, 0.9462, 0.9916], ["Y", 0.5363, 0.2616, 0.3894], ["Si", 0.8698, 0.5794, 0.6563], ["Y", 0.2589, 0.043, 0.216], ["Y", 0.1125, 0.7823, 0.0594], ["N", 0.858, 0.8297, 0.3098], ["O", 0.4163, 0.0455, 0.9003], ["O", 0.1168, 0.3713, 0.9358], ["O", 0.2808, 0.6054, 0.5911], ["Y", 0.1055, 0.5233, 0.5688], ["O", 0.403, 0.8075, 0.581], ["O", 0.1273, 0.6407, 0.1947], ["Y", 0.1567, 0.7807, 0.3422], ["O", 0.9191, 0.3701, 0.0738], ["N", 0.772, 0.6386, 0.5665], ["O", 0.4125, 0.485, 0.0726], ["O", 0.4439, 0.01, 0.112], ["Si", 0.3838, 0.685, 0.6531], ["O", 0.05, 0.6342, 0.4225], ["O", 0.5489, 0.8444, 0.3772], ["O", 0.4143, 0.3106, 0.5278], ["O", 0.5034, 0.6089, 0.6353], ["Y", 0.6086, 0.7427, 0.5211], ["O", 0.1153, 0.9005, 0.1994], ["O", 0.5714, 0.5776, 0.4089], ["Y", 0.2113, 0.5341, 0.0473], ["O", 0.7543, 0.8975, 0.515], ["O", 0.8852, 0.8819, 0.7426], ["O", 0.5985, 0.3428, 0.2303], ["O", 0.3674, 0.184, 0.3002], ["O", 0.5622, 0.8088, 0.9059]]}, "run_times": ["r²SCAN and HSE06 on the channel's crystal in our DFT code (4 atoms): 11 s on 16 vCPUs (Intel Xeon).", "melt, quench and vibrations of the glass with PET-MAD, 6 runs (99 atoms): 2,158 to 2,741 s each on 4 vCPUs (AMD EPYC).", "r²SCAN relaxation of the glass in our DFT code, 6 runs (99 atoms): 175 to 504 s each on 16 vCPUs (AMD EPYC, Intel Xeon).", "levels of the glass in our DFT code, once with HSE06 and twice with dielectric-dependent PBE0, 6 runs (99 atoms): 181 to 263 s each on 16 vCPUs (AMD EPYC).", "melt and quench of the insulator on the channel with PET-MAD, 10 runs (283 atoms): 1,406 to 5,101 s each on 16 vCPUs (AMD EPYC).", "r²SCAN relaxation of the stack in our DFT code, 10 runs (373 atoms): 335 to 812 s each on 16 vCPUs (AMD EPYC, Intel Xeon)."]}